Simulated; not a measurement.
{"formula": "Ba3Au4Zn7", "space_group": "C2/m", "property": "Bader charges", "method": {"name": "r²SCAN, with Bader's analysis of the density", "program": "our DFT code", "known_error": "In our tests on over 100 crystals, our DFT code's and VASP's mean charges of an element differed by 0.01 e in the median, and by about 0.3 e at most, in perchlorates, where our DFT code's match a calculation with all the electrons."}, "notes": ["Sites are numbered by element in the order of the structure's list, and are given only where an element's atoms differ by 0.05 e or more.", "A Bader charge is not an oxidation state: in a salt it's usually smaller, and in an alloy it also counts how the atoms share the space.", "Our own script averages the atoms' charges, and gives any maximum of the density on a bond between two like atoms of a non-metal or metalloid to those atoms.", "Electrons between the atoms, as in an electride, count as an atom's unless the density has a maximum there.", "The values leave out spin–orbit coupling."], "values": {"mean_charges_e": {"Ba": 1.27, "Au": -1.05, "Zn": 0.05}, "charges_of_unlike_sites_e": {"Au1": -1.0, "Au2": -1.09, "Zn1": -0.09, "Zn2": -0.07, "Zn3": 0.17, "Zn4": 0.13}, "mean_basin_volumes_Å3": {"Ba": 25.5, "Au": 28.7, "Zn": 17.8}}, "structure": {"cell": {"a": 17.125, "b": 4.397, "c": 9.678, "beta": 119.83}, "sites": [["Ba", "2a", 0, 0, 0], ["Ba", "4i", 0.2919, 0, 0.3205], ["Au", "4i", 0.1233, 0, 0.8296], ["Au", "4i", 0.3673, 0, 0.7378], ["Zn", "2c", 0, 0, 0.5], ["Zn", "4i", 0.0988, 0, 0.3804], ["Zn", "4i", 0.3252, 0, 0.9891], ["Zn", "4i", 0.4909, 0, 0.3218]], "relaxed_in": "r²SCAN", "starting_structure": "a calculated one from the Alexandria database"}, "ground_state": {"method": "r²SCAN", "program": "our DFT code", "energy_above_hull_meV_per_atom": 64, "magnetic_order": "none"}, "run_times": {"this_property": ["Our DFT code, r²SCAN single point with Bader charges (14 atoms, 288 k-points): 29 s on 16 vCPUs (Intel Xeon)."]}}